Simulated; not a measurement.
{"formula": "CdZnSn2Sb4", "space_group": "I-4", "property": "a calculation that gave no result", "of": {"calculation": "an absorption spectrum with spin–orbit coupling", "settings": {"gap": "HSE06", "wavelength": 589, "thickness": 500}}, "method": {"name": "an absorption spectrum with spin–orbit coupling, for the crystal as relaxed in r²SCAN+rVV10", "program": "dft"}, "notes": ["The remaining notes are on the crystal's structure and ground state.", "The ground state's two gaps alone don't show whether spin–orbit coupling has inverted the bands."], "caution": "The crystal's structure or ground state is in some doubt; see the notes after the results.", "structure": {"cell": {"a": 6.396, "c": 12.789}, "sites": [["Cd", "2a", 0, 0, 0], ["Zn", "2c", 0, 0.5, 0.25], ["Sn", "2b", 0, 0, 0.5], ["Sn", "2d", 0, 0.5, 0.75], ["Sb", "8g", 0.2356, 0.2611, 0.1294]], "relaxed_in": "r²SCAN+rVV10", "starting_structure": "a calculated one from the Open Quantum Materials Database"}, "ground_state": {"method": "r²SCAN+rVV10", "program": "dft", "energy_above_hull_meV_per_atom": 4, "magnetic_order": "none"}, "notes_on_the_results": {"notes": ["With spin–orbit coupling r²SCAN's bands have no gap, against 0.07 eV without it, and a metal's spectrum with the coupling hasn't been set up here.", "The remaining notes are on the crystal's structure and ground state.", "In r²SCAN+rVV10, a gap as narrow as this crystal's is often half the real one, or less."]}, "run_times": {"this_calculation": ["r²SCAN single point, 2 runs (8 atoms): 16 s (32 k-points) and 66 s (432 k-points) on 4 vCPUs (Intel Xeon).", "r²SCAN single point with band energies (8 atoms, 200 k-points, bands at 146 k-points): 15 s on 16 vCPUs (AMD EPYC).", "r²SCAN single point with band energies, 2 runs (8 atoms, 200 k-points): 43 s (bands at 4 k-points) and 48 s (bands at 23 k-points) on 4 vCPUs (Intel Xeon).", "r²SCAN+SOC single point with band energies (8 atoms, 128 k-points, with a search for the band edges): 2.1 min on 16 vCPUs (AMD EPYC).", "Together these used 49 vCPU-minutes."]}}